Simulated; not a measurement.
{"formula": "FePd3Cu2", "space_group": "P4/mmm", "property": "magnetic ground state among collinear orders", "method": {"name": "r²SCAN", "program": "dft", "known_error": "On metals of V to Ni other than oxides and halides in our tests, it told rightly whether a magnet has a net moment or is an antiferromagnet in 82 of 96, made strong magnets' net moments 14% too large on average, and gave moments to 13 of 22 that have no magnetic order. Its competing phases and elements may have used any of our builds. Put on one zero, their energies agreed within 0.13 meV per atom in nine of ten, but about one magnetic run in fifty ended in another state."}, "notes": ["The moments are spins alone, and a site's is that within a sphere whose radius is about 0.4 of its atom's shortest bond.", "A label such as Pd2 counts that element's sites, in the structure's order.", "Moments that are too large can reverse the polarisation's sign, as they do in iron.", "r²SCAN puts the magnetic metals Cr, Fe and Co too low in energy beside many of their compounds, so one that has been made can seem unstable, most of all where that element is among its competing phases.", "In our tests r²SCAN made most magnetic metals' net moments too large, a few by over half. A weak moment can be several times too large, and even a large one may not be real."], "caution": "Some of these results are doubtful; see the notes after them.", "structure": {"cell": {"a": 3.042, "c": 8.718}, "sites": [["Fe", "1a", 0, 0, 0], ["Pd", "1d", 0.5, 0.5, 0.5], ["Pd", "2h", 0.5, 0.5, 0.1666], ["Cu", "2g", 0, 0, 0.3362]], "relaxed_in": "r²SCAN", "starting_structure": "a calculated one from the Alexandria database"}, "values": {"magnetic_order": "ferromagnetic", "kind_of_order_is_decided_in_this_method": true, "net_moment_μB_per_formula_unit": 3.95, "magnetisation_T": 0.57, "site_moments_μB": {"Fe": 3.46, "Pd2": 0.26}, "spin_polarisation_at_fermi_level_percent": -52, "list_of_orders": [{"order": "parallel spins", "energy_meV_per_magnetic_atom": 0}, {"order": "spins opposed in none of the Fe–Fe pairs at 3.03 Å and all at 8.78 Å", "energy_meV_per_magnetic_atom": 9.5}, {"order": "spins opposed in half of the Fe–Fe pairs at 3.03 Å and all at 8.78 Å", "energy_meV_per_magnetic_atom": 99}, {"order": "spins opposed in all of the Fe–Fe pairs at 3.03 Å and none at 8.78 Å", "energy_meV_per_magnetic_atom": 175}]}, "ground_state": {"method": "r²SCAN", "program": "dft", "energy_above_hull_meV_per_atom": 9}, "notes_on_the_results": {"notes": ["By their coarse meshes of k-points, the list's energies can be several meV off.", "The polarisation is averaged over about 0.1 eV, and is negative since it favours the minority spin.", "The crystal's relaxation moved far from the starting structure.", "This is the lowest state found from 19 collinear starts. The list's distances and energies, per Fe, are from rougher runs with fewer k-points, on one structure close to the final one. With the two compared states relaxed and with the full k-points, the best other state lies 16.4 meV per Fe higher."]}}